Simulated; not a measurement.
{"formula": "TlZnScCl6", "space_group": "P-31c", "property": "relaxed structure and formation energy", "method": {"name": "r²SCAN+rVV10", "program": "our DFT code"}, "notes": ["A learned potential took the relaxation's first steps, and DFT finished it. No distortion of lower symmetry was looked for, except any that an order of spins or orbitals brings, so the crystal may be unstable against one.", "The values with spin–orbit coupling rest on a further run, with no atom moved. All the others leave it out. In our tests on six compounds, our DFT code and VASP differed by 0.01 eV per atom on average in the coupling's effect on the formation energy.", "The hull is built from a list of measured and predicted phases of these elements, in the same method. Most of those were relaxed by a learned potential and then loosely by DFT, which in a few left the potential's cell as it was.", "In our tests the cohesive energies of 22 transition metals missed by 0.4 eV per atom on average, and a compound carries its elements' errors in proportion.", "Without spin–orbit coupling, which lowers free atoms of Tl, Pb, Bi and Po, the cohesive energy is too high.", "Our list of phases has no other structure of this formula, so none was compared.", "The gap of a halide in r²SCAN+rVV10 is typically 25 to 35% too narrow, by our tests."], "structure": {"cell": {"a": 6.421, "c": 13.852}, "sites": [["Tl", "2b", 0, 0, 0], ["Zn", "2c", "1/3", "2/3", 0.25], ["Sc", "2d", "2/3", "1/3", 0.25], ["Cl", "12i", 0.0039, 0.375, 0.1474]], "relaxed_in": "r²SCAN+rVV10", "before_relaxation": {"source": "a calculated one from the Alexandria database", "space_group": "P-31c", "cell": {"a": 6.534, "c": 14.253}, "sites": [["Tl", "2b", 0, 0, 0], ["Zn", "2c", "1/3", "2/3", 0.25], ["Sc", "2d", "2/3", "1/3", 0.25], ["Cl", "12i", 0.0018, 0.3763, 0.1497]]}}, "values": {"formation_energy_eV_per_atom": -1.845, "energy_above_hull_meV_per_atom": 32, "cohesive_energy_eV_per_atom": 3.64, "band_gap_eV": 3.4, "gap_is_direct": false, "least_direct_gap_eV": 3.45, "density_g_per_cm3": 3.54, "volume_Å3_per_atom": 27.48, "magnetic_order": "none", "formation_energy_with_spin_orbit_eV_per_atom": -1.824, "band_gap_with_spin_orbit_eV": 3.39, "least_direct_gap_with_spin_orbit_eV": 3.43, "dimensions_of_bonding": 3, "is_polar": false, "nearest_neighbours_Å": {"Zn–Cl": 2.46, "Sc–Cl": 2.49, "Tl–Cl": 3.15}, "neighbours": {"Tl": "6 Cl at 3.15 Å [TlCl₆ octahedron, angles 82 to 98°]", "Zn": "6 Cl at 2.46 Å [ZnCl₆ octahedron, angles 84 to 97°]", "Sc": "6 Cl at 2.49 Å [ScCl₆ octahedron, angles 82 to 97°]", "Cl": "1 Zn at 2.46 Å, 1 Sc at 2.49 Å (Zn–Cl–Sc 97°) and 1 Tl at 3.15 Å"}, "shortest_distances_of_other_pairs_Å": {"Zn–Sc": 3.71}, "lowest_mixture_of_other_formulas": [{"formula": "Tl3ScCl6", "space_group": "P4_2/m", "share_of_atoms": 0.37, "formation_energy_eV_per_atom": -1.779, "structure_is_by_analogy": true}, {"formula": "ZnCl2", "space_group": "P4_2/nmc", "share_of_atoms": 0.333, "formation_energy_eV_per_atom": -1.424, "structure_is_from": "the Materials Project"}, {"formula": "ScCl3", "space_group": "R-3", "share_of_atoms": 0.296, "formation_energy_eV_per_atom": -2.51, "structure_is_from": "the Materials Project"}], "energy_above_that_mixture_meV_per_atom": 32}, "notes_on_the_results": {"notes": ["Through its 6 Cl, Tl shares corners with 6 Zn and 6 Sc. Through its 6 Cl, Zn shares edges with 3 Sc, and corners with 6 Tl. Through its 6 Cl, Sc shares edges with 3 Zn, and corners with 6 Tl.", "The formation energy is relative to hcp Tl, hcp Zn, hcp Sc (ferromagnetic in r²SCAN+rVV10, unlike the real metal; the moments lower that metal by about 40 meV per Sc atom) and Cl₂ molecules.", "No moments survive from a start with parallel spins.", "The band gap is indirect, from a point near k = (0.33, 0.33, 0.33) to Γ. The least direct gap lies at Γ. Here k is in the reciprocal axes of the conventional cell."], "on_the_method": {"known_error": "On compounds with a large volume per atom in our tests, it missed measured formation enthalpies by 0.06 eV per atom and volumes by 1.7% on average. Its competing phases and elements may have used any of our builds. Put on one zero, their energies agreed within 0.13 meV per atom in nine of ten, but about one magnetic run in fifty ended in another state."}}, "run_times": {"relaxation_and_ground_state": ["The learned potential PET-MAD, first guess at the structure, which DFT may not use (18 atoms): 17 s on 4 vCPUs (AMD EPYC).", "Our DFT code, r²SCAN+rVV10 single point, 2 runs (18 atoms): 10 s (18 k-points) and 32 s (32 k-points, spin-polarised) on 4 vCPUs (Intel Xeon).", "Our DFT code, r²SCAN+rVV10 relaxation, 2 runs (18 atoms): 14 s (108 k-points, 2 steps) and 17 s (32 k-points, 8 steps) on 16 vCPUs (Intel Xeon).", "Our DFT code, r²SCAN+rVV10 single point with band energies, 2 runs (18 atoms, 32 k-points): 12 s (bands at 26 k-points) and 14 s (bands at 39 k-points) on 16 vCPUs (Intel Xeon).", "Our DFT code, r²SCAN+rVV10+SOC single point with band energies (18 atoms, 18 k-points, bands at 8 k-points): 18 s on 16 vCPUs (Intel Xeon).", "Together these used 24 vCPU-minutes."]}}